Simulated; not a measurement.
{"formula": "MgRhSn4", "space_group": "I4/mcm", "property": "relaxed structure and formation energy", "method": {"name": "r²SCAN", "program": "dft", "known_error": "On alloys and other crystals with few anions or none in our tests, it missed measured formation enthalpies by 0.05 eV per atom and volumes by 1.5% on average. Its competing phases and elements may have used any of our builds. Put on one zero, their energies agreed within 0.13 meV per atom in nine of ten, but about one magnetic run in fifty ended in another state."}, "notes": ["A learned potential took the relaxation's first steps, and DFT finished it. No distortion of lower symmetry was looked for, except any that an order of spins or orbitals brings, so the crystal may be unstable against one.", "The values with spin–orbit coupling rest on a further run, with no atom moved. All the others leave it out.", "The hull is built from a list of measured and predicted phases of these elements, in the same method. Most of those were relaxed by a learned potential and then loosely by DFT, which in a few left the potential's cell as it was.", "In our tests the cohesive energies of 22 transition metals missed by 0.4 eV per atom on average, and a compound carries its elements' errors in proportion.", "The states at the Fermi level are averaged over about 0.1 eV.", "The formation energy is relative to hcp Mg, fcc Rh and grey Sn.", "Our list of phases has no other structure of this formula, so none was compared.", "r²SCAN puts grey tin, the reference for Sn, about 0.1 eV per atom too far below white tin, the metal (against the real difference in Mehl et al., arXiv:2010.07168). So a metal's formation energy can be about 0.1 eV too high for each Sn atom, as our fit to measured intermetallics also finds, with a wide scatter. That changes its energy above the hull only where elemental Sn is a competing phase."], "structure": {"cell": {"a": 6.775, "c": 11.685}, "sites": [["Mg", "4c", 0, 0, 0], ["Rh", "4a", 0, 0, 0.25], ["Sn", "16l", 0.1563, 0.6563, 0.1406]], "relaxed_in": "r²SCAN", "before_relaxation": {"source": "a calculated one, made by putting other elements into a structure from the Materials Project or the Crystallography Open Database and relaxing it with the learned potential PET-OMat", "space_group": "I4/mcm", "cell": {"a": 6.838, "c": 11.781}, "sites": [["Mg", "4c", 0, 0, 0], ["Rh", "4a", 0, 0, 0.25], ["Sn", "16l", 0.1568, 0.6568, 0.1406]]}}, "values": {"formation_energy_eV_per_atom": -0.21, "energy_above_hull_meV_per_atom": 59, "cohesive_energy_eV_per_atom": 3.58, "band_gap_eV": 0.0, "states_at_fermi_level_per_eV_per_atom": 0.45, "unenhanced_sommerfeld_coefficient_mJ_per_K2_per_mol_of_atoms": 1.06, "density_g_per_cm3": 7.46, "volume_Å3_per_atom": 22.35, "magnetic_order": "none", "formation_energy_with_spin_orbit_eV_per_atom": -0.206, "band_gap_with_spin_orbit_eV": 0.0, "states_at_fermi_level_with_spin_orbit_per_eV_per_atom": 0.44, "dimensions_of_bonding": 3, "is_polar": false, "nearest_neighbours_Å": {"Rh–Sn": 2.86, "Mg–Rh": 2.92}, "neighbours": {"Mg": "2 Rh at 2.92 Å and 8 Sn at 3.04 Å", "Rh": "8 Sn at 2.86 Å and 2 Mg at 2.92 Å", "Sn": "2 Rh at 2.86 Å, 5 Sn at 2.99 to 3.32 Å and 2 Mg at 3.04 Å"}, "lowest_mixture_of_other_formulas": [{"formula": "RhSn2", "space_group": "Fm-3m", "share_of_atoms": 0.5, "formation_energy_eV_per_atom": -0.407, "structure_is_by_analogy": true}, {"formula": "Mg2Sn", "space_group": "Fm-3m", "share_of_atoms": 0.25, "formation_energy_eV_per_atom": -0.26, "structure_is_from": "the Materials Project"}, {"formula": "Sn", "share_of_atoms": 0.25}], "energy_above_that_mixture_meV_per_atom": 59}, "notes_on_the_results": {"notes": ["The relaxed crystal is itself among the listed phases, one from Alexandria.", "No lower state came from starting with parallel or opposed spins."]}, "run_times": {"relaxation_and_ground_state": ["The learned potential PET-MAD, first guess at the structure, which DFT may not use (12 atoms): 12 s on 4 vCPUs (Intel Xeon).", "r²SCAN single point, 7 runs (12 atoms): from 9 s (128 k-points, light settings) to 21 s (147 k-points, spin-polarised, light settings) on 4 vCPUs (AMD EPYC), summing to 1.7 min.", "r²SCAN single point, 4 runs (24 atoms, 64 k-points, spin-polarised, light settings): 11 to 15 s each on 16 vCPUs (AMD EPYC), summing to 53 s.", "r²SCAN relaxation, 2 runs (12 atoms, 5 steps): 8 s (144 k-points) and 11 s (300 k-points) on 16 vCPUs (AMD EPYC).", "r²SCAN single point with band energies (12 atoms, 200 k-points, bands at 90 k-points): 12 s on 16 vCPUs (AMD EPYC).", "r²SCAN single point with density of states (12 atoms, 75 k-points, 600-point k-mesh for the density of states): 19 s on 4 vCPUs (AMD EPYC).", "r²SCAN+SOC single point with density of states (12 atoms, 75 k-points, 600-point k-mesh for the density of states): 25 s on 16 vCPUs (AMD EPYC).", "Together these used 38 vCPU-minutes."]}}